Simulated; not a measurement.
{"property": "adsorption energy", "adsorbate": "HCN", "adsorbate_name": "hydrogen cyanide", "adsorbate_formula": "CHN", "surface": "bare Cu(111)", "series": ["Adsorption of HCN on the metals, nitrides and oxides that meet in selective deposition, changing the surface"], "definition": "The energy of the slab with one adsorbate, less those of the relaxed clean slab and the free adsorbate, so that a negative one means binding. It has no zero-point, thermal or spin–orbit term.", "method": "Plane-wave PAW DFT, with a dipole correction and Gaussian smearing of 0.2 eV, extrapolated to none. r²SCAN+rVV10 relaxed the slabs at a cutoff of 570 eV with a shifted 2×2 mesh, and their energies are single points with a shifted 4×4 mesh. rev-vdW-DF2, vdW-DF2 and RPBE each relaxed the lowest structure and its references again, with no search of its own (so a looser form may be lower in it) and with the slab scaled to its own lattice, at 510 eV (570 for vdW-DF2). The free adsorbate is in a box, at Γ with 0.01 eV of smearing. The DFT code's cutoffs are the middle of a smooth edge, and its single points have its search for lower electronic states. The slab's runs have no spin.", "slab": "The slab was cut from the bulk crystal, with 4 atomic layers. The lowest 2 are held at the bulk's places. Its cell has 64 Cu, and one adsorbate on one side, which is 1.14 per nm².", "search": "The learned potential PET-MAD with D3 and another learned potential proposed poses from 208 starts and 24 further moves. DFT took a few steps in 10 trials, and went on to relax 4. The search was for the whole molecule, and didn't look for its reactions, whose products may lie much lower. Starts were put in contact, so a barrier may lie between the gas and a structure here.", "known_errors": "Against 16 measured energies of NH₃ and small organic molecules on Cu, Ag, Au and Pt, r²SCAN+rVV10 failed our check. It missed them by 0.22 eV on average (31% of their mean), always binding too strongly, and changes between like cases by 0.22 eV (42%). The other methods' errors in the energies were 11% in rev-vdW-DF2, 34% in vdW-DF2 and 55% in RPBE (4 cases). Against the RPA on its own structures, on Cu, Ru, Mo and TiN, r²SCAN+rVV10 bound molecules more strongly by 0.42 eV on average (44%, in 38 cases), and atoms and radicals by 0.45 eV (12%, in 17). rev-vdW-DF2 did so by 21% and 13%. In 70 random cases, two searches that were at least as thorough as this one differed by over 0.05 eV in five (by up to 1.2 eV, or about 50%), and in a sixth only one of them found a minimum with the molecule whole. So a lower structure is missed in a few per cent or more. In 25 cases, 1.3 to 2 times the area moved the energy by 0.02 eV on average (1%), and 0.19 at most. On ten metallic faces two more held layers moved CO's and O's energies by 0.06 eV on average (2%), and by 0.13 at most.", "adsorption_energy_eV": {"r²SCAN+rVV10": -0.66, "rev-vdW-DF2": -0.34, "vdW-DF2": -0.15, "RPBE": 0.29}, "agreement": "The functionals disagree on the sign, which is negative only in r²SCAN+rVV10, rev-vdW-DF2 and vdW-DF2. They span 0.95 eV, or 144% of r²SCAN+rVV10's value.", "in_r²SCAN+rVV10": {"geometry": {"about": "A bond here is a distance within 0.4 Å of the sum of two covalent radii, or 0.3 Å with H.", "binding": "Its N is bonded to 3 Cu of the surface; its C is bonded to 3 Cu of the surface.", "bonds_to_the_surface": {"adsorbate N (which had bonds to 1 C) to surface Cu": {"ang": [1.96, 2.1, 2.12], "bond_index_ICOBI": [0.24, 0.15, 0.15]}, "adsorbate C (which had bonds to 1 H and 1 N) to surface Cu": {"ang": [2.1, 2.11, 2.12], "bond_index_ICOBI": [0.18, 0.17, 0.27]}}, "height_of_its_lowest_N_over_the_outermost_Cu_ang": 1.43, "its_most_changed_bonds_free_and_adsorbed_ang": {"C–N": [[1.148, 1.272]], "C–H": [[1.067, 1.095]]}, "angles_free_and_adsorbed_deg": {"at its bonded C": [[180.0], [123.0]]}, "largest_move_in_the_slab_but_for_H_ang": {"Cu": 0.13}, "shortest_distance_to_its_periodic_images_ang": 8.6}, "parts_of_the_energy_eV": {"straining_the_slab": 0.17, "straining_the_adsorbate": 1.38, "joining_the_two_in_those_shapes": -2.21}, "rVV10's_term_within_the_whole_eV": -0.23, "bader_charges_e": {"net_on_the_adsorbate's_atoms": -0.73, "at_its_closest_bonds_before_and_after": {"adsorbate C (which had bonds to 1 H and 1 N)": [1.0, 0.41], "adsorbate N (which had bonds to 1 C)": [-1.21, -1.24], "surface Cu": [-0.03, 0.22]}}, "dipole_of_the_free_adsorbate_debye": 3.05, "work_function_clean_and_covered_eV": [4.93, 4.59], "d_band_centre_of_the_clean_site_from_the_fermi_level_eV": {"Cu": -2.61}, "vibrations": {"about": "Harmonic and unscaled. The slab is fixed but for atoms bonded to the adsorbate (unless 6.5 or more times as heavy as their partner), so some modes are partly the slab's. The zero-point change is with all of it fixed. The adsorbed list has only modes with over 12% of their kinetic energy on the adsorbate. Modes against the surface are rough, and those under 100 cm⁻¹ aren't listed.", "free_per_cm": [3436, 2181, 755, 752], "adsorbed_per_cm": [3020, 1461, 1010, 679, 405, 347, 281, 251, 242, 177, 166, 160, 141, 126], "change_of_zero_point_energy_on_adsorption_eV": 0.03}, "other_relaxed_structures": [{"binding": "Its N is bonded to 1 Cu of the surface.", "closest_bonds": ["adsorbate N (which had bonds to 1 C) to surface Cu, 1.93 Å"], "energy_from_the_same_zero_eV": -0.49}], "structure": {"about": "In Å, from the slab's nearest atom, with z along the outward normal.", "cell_ang": [[10.07, 0.0, 0.0], [-5.035, 8.721, 0.0], [0.0, 0.0, 23.0]], "adsorbate": ["C -2.36 -1.36 1.41", "N -1.25 -0.74 1.32", "H -2.82 -1.62 2.36"], "nearest_atoms_of_the_slab": ["Cu 0.00 0.00 0.00", "Cu -2.59 0.09 -0.10", "Cu -1.20 -2.30 -0.10", "Cu -3.71 -2.16 -0.02", "Cu 1.33 -2.21 -0.15", "Cu -1.24 2.23 -0.14", "Cu -5.05 0.02 -0.13", "Cu -2.50 -4.40 -0.14", "Cu -2.47 -1.46 -2.16", "Cu -1.23 0.71 -2.13", "Cu 0.03 -1.46 -2.13"]}}, "as_the_other_functionals_relaxed_it": {"rev-vdW-DF2": {"lattice_longer_by_percent": 1.3, "bond_from_its_N_to_Cu_ang": 1.97}, "vdW-DF2": {"lattice_longer_by_percent": 5.4, "binding": "No atom of it is within bonding distance of the surface, and it has no ordinary hydrogen bond.", "distance_from_its_N_to_Cu_ang": 3.16}, "RPBE": {"lattice_longer_by_percent": 3.2, "bond_from_its_N_to_Cu_ang": 2.01}}, "orbital_levels_from_the_vacuum_eV": {"about": "An empty level within 1.2 eV of the vacuum is left out.", "r²SCAN+rVV10": {"free_adsorbate": {"highest_filled": -9.29}}}, "runs_below": "They are those on the slab with its adsorbate, and any that ran out of memory. The references' had like inputs, and are left out with their warnings. The first steps were stopped after six on purpose, which the DFT code can call a failure.", "run_times": ["relaxations with a learned potential, and not DFT (67 atoms): 26 s on one shared H100.", "search for poses with the learned potential PET-MAD-S 1.6.0 and D3 (67 atoms): 935 s on 16 vCPUs (AMD EPYC).", "r²SCAN+rVV10 first steps from several poses in the DFT code, 3 runs (67 atoms): 381 to 866 s each on 8 vCPUs (AMD EPYC).", "r²SCAN+rVV10 relaxation, 2 runs (67 atoms): 124 to 349 s each on 8 vCPUs (AMD EPYC).", "r²SCAN+rVV10 forces at displaced structures, for vibrations, in the DFT code (67 atoms): 2,276 s on 8 vCPUs (Intel Xeon).", "r²SCAN+rVV10 single point, 3 runs (67 atoms): 472 to 889 s each on 8 vCPUs (AMD EPYC).", "rev-vdW-DF2 relaxation (67 atoms): 112 s on 8 vCPUs (AMD EPYC).", "rev-vdW-DF2 single point (67 atoms): 161 s on 8 vCPUs (AMD EPYC).", "vdW-DF2 relaxation (67 atoms): 757 s on 8 vCPUs (AMD EPYC).", "vdW-DF2 single point (67 atoms): 110 s on 16 vCPUs (AMD EPYC).", "RPBE relaxation (67 atoms): 109 s on 8 vCPUs (AMD EPYC).", "RPBE single point (67 atoms): 50 s on 16 vCPUs (Intel Xeon)."]}